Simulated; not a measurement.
{"formula": "LaPd2CuGa2", "space_group": "Cmmm", "property": "plasma frequency and Fermi velocity", "method": {"name": "r²SCAN", "program": "The DFT code and BoltzTraP2 26.3.1", "known_error": "In our tests on 28 metals, its plasma frequencies missed the measured ones by 13% in the median and were mostly too high, most of all in the magnets Fe and FeSn, at 1.7 and 2.6 times the measured."}, "notes": ["BoltzTraP2 interpolated the bands from 812 irreducible k-points. The sums over the Fermi surface are at 300 K, without spin–orbit coupling. The plasma frequency is Drude's, unscreened. All electrons are taken to have one mean free path λ, which isn't calculated. Correlations that make electrons heavier are left out."], "values": {"plasma_frequency_eV": 4.91, "rms_fermi_velocity_1e5_m_per_s": 5.08, "resistivity_times_mean_free_path_1e-16_ohm_m2": 11.4, "lowest_plasma_frequency_eV": 3.78, "highest_plasma_frequency_eV": 6.13, "resistivity_times_mean_free_path_along_best_axis_1e-16_ohm_m2": 8.13, "resistivity_times_mean_free_path_along_worst_axis_1e-16_ohm_m2": 16.9}, "structure": {"cell": {"a": 5.696, "b": 9.396, "c": 3.984}, "sites": [["La", "2a", 0, 0, 0], ["Pd", "4f", 0.25, 0.25, 0.5], ["Cu", "2c", 0.5, 0, 0.5], ["Ga", "4i", 0, 0.3435, 0]], "relaxed_in": "r²SCAN", "starting_structure": "a calculated one from the Open Quantum Materials Database"}, "ground_state": {"method": "r²SCAN", "program": "dft", "energy_above_hull_meV_per_atom": 65, "magnetic_order": "none"}, "notes_on_the_results": {"notes": ["The plasma frequency is 6.13 eV along c, 4.52 along b and 3.78 along a, with a root mean square of 4.91. On their own k-mesh, these sums have 0.64 states per eV and atom at the Fermi level.", "The resistivity times λ is 8.13 × 10⁻¹⁶ Ω m² along c, 12.3 along b and 16.9 along a, with a harmonic mean of 11.4."]}, "run_times": {"this_property": ["r²SCAN single point with band energies (6 atoms, 420 k-points, bands at 128 k-points): 17 s on 4 vCPUs (AMD EPYC).", "r²SCAN single point with band energies, 4 runs (6 atoms, 420 k-points): from 10 s (bands at 326 k-points) to 15 s (bands at 812 k-points) on 16 vCPUs (AMD EPYC), summing to 48 s.", "BoltzTraP2, band interpolation and Boltzmann transport, 3 runs (6 atoms, 5 bands): from 6 s (128 irreducible k-points) to 8 s (812 irreducible k-points) on 4 vCPUs (AMD EPYC), summing to 21 s.", "Together these used 15 vCPU-minutes."]}}